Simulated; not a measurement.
{"formula": "Bi2OS2", "space_group": "P4/nmm", "property": "self-trapping of a carrier as a small polaron", "of": {"carrier": "hole"}, "method": {"name": "r²SCAN+rVV10 supercell at one k-point, searched from several distortions in PBEsol, with the carrier's self-interaction avoided by taking its energy from an orbital of the distorted, neutral cell and its forces from a run with a twentieth of it", "program": "VASP 6.6.1, with our DFT code for the permittivities", "known_error": "In 34 cases in oxides and halides, of which only three were free holes, it agreed with measurement on whether a carrier traps itself."}, "notes": ["Only a few of the crystal's bonds and sites were distorted, so a trap elsewhere isn't ruled out.", "The values leave out spin–orbit coupling.", "The remaining notes are on the crystal's structure and ground state.", "The ground state's two gaps alone don't show whether spin–orbit coupling has inverted the bands.", "Without spin–orbit coupling, the gap in r²SCAN+rVV10 of a compound of Pb, Bi or Po can be far wider than the real one, as it is in PbTe and Bi₂Te₃.", "With spin–orbit coupling a gap in r²SCAN+rVV10 is usually too narrow, unless the bands are inverted, so it needn't be nearer the real one than the gap without."], "values": {"trapping_energy_eV": 0.0}, "structure": {"origin_choice": 2, "cell": {"a": 3.948, "c": 13.913}, "sites": [["Bi", "2c", 0.25, 0.25, 0.0898], ["Bi", "2c", 0.25, 0.25, 0.6331], ["O", "2a", 0.75, 0.25, 0], ["S", "2c", 0.25, 0.25, 0.3924], ["S", "2c", 0.25, 0.25, 0.8129]], "relaxed_in": "r²SCAN+rVV10", "starting_structure": "a calculated one from the Materials Project"}, "ground_state": {"method": "r²SCAN+rVV10", "program": "our DFT code", "energy_above_hull_meV_per_atom": 0, "magnetic_order": "none"}, "notes_on_the_results": {"notes": ["The supercell has 80 atoms, and its images lie 11.2 Å apart. In that cell, at one mean-value k-point, away from Γ, VASP relaxed six starting distortions with PBEsol, in which none bound the hole, and then the likeliest of them with r²SCAN+rVV10. In r²SCAN+rVV10, at that k-point, the undistorted cell's highest filled orbital is 56% on S, 30% on Bi and 14% on O, counting only what lies within spheres about the atoms.", "No self-trapped hole was found. From the likeliest starting structure it spread too far to count as localised in both functionals, even when the forces that it exerts on the atoms were artificially increased. So the trapping energy is given as 0. A large polaron, wider than the cell, isn't ruled out.", "A starting distortion around a single atom was calculated for S, Bi and O. A lower state may have been missed, since the starting structures covered one of the two sites of Bi."]}, "run_times": {"this_property": ["Our DFT code, r²SCAN single point, 2 runs (10 atoms): 5 s (50 k-points) and 6 s (196 k-points) on 4 vCPUs.", "Our DFT code, r²SCAN single point with band energies, 6 runs (10 atoms, 50 k-points): from 5 s (bands at 7 k-points) to 9 s (bands at 10 k-points) on 4 vCPUs, summing to 46 s.", "Our DFT code, r²SCAN DFPT Γ-point phonons, permittivity and Born charges with their ground state (10 atoms, 128 k-points, 672-point k-mesh for the field's response in a reduced basis): 4.5 min on 16 vCPUs (AMD EPYC).", "Our DFT code, r²SCAN DFPT Γ-point phonons with their ground state (10 atoms, 400 k-points): 4.0 min on 16 vCPUs (AMD EPYC).", "pydefect, finite-size charge corrections, 5 runs: 5 to 6 s each on 4 vCPUs (AMD EPYC), summing to 27 s."]}}